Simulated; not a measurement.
{"formula": "SrP2", "space_group": "P2_1/c", "property": "point defect", "of": {"defect": "Se on P's site", "site": ["P", "4e", 0.2912, 0.6319, 0.9345]}, "method": {"name": "HSE06 supercell at one k-point, with the atoms held where r²SCAN left them after a search in PBEsol, and corrected for its size", "program": "VASP 6.6.1, with our DFT code for the band gap and the permittivities, and pydefect 0.10.1 for the correction", "known_error": "Twenty donors' levels were 0.13 eV from measured ones on average, but the eight deeper than 0.1 eV were 0.3 off and the worst 1.2."}, "notes": ["Only the nearest neighbours are listed, so longer bonds may be left out."], "caution": "Some of these results are doubtful; see the notes after them.", "structure": {"cell": {"a": 6.152, "b": 11.947, "c": 7.499, "beta": 126.8}, "sites": [["Sr", "2a", 0, 0, 0], ["Sr", "4e", 0.2907, 0.1667, 0.6869], ["P", "4e", 0.1609, 0.6932, 0.3326], ["P", "4e", 0.2912, 0.6319, 0.9345], ["P", "4e", 0.4309, 0.6017, 0.2831]], "relaxed_in": "r²SCAN", "starting_structure": "a calculated one from the Materials Project"}, "values": {"host_band_gap_eV": 1.45, "stable_charges": [1, -1], "further_charges_may_be_stable": true, "transition_levels": [{"charges": "+1/-1", "above_valence_band_eV": 0.74, "below_conduction_band_eV": 0.71}]}, "ground_state": {"method": "r²SCAN", "program": "our DFT code", "energy_above_hull_meV_per_atom": 0, "magnetic_order": "none"}, "notes_on_the_results": {"notes": ["Charges from +1 to −1 were calculated, in a supercell of 54 atoms whose images lie 9.9 Å apart. There, at one mean-value k-point, away from Γ, VASP relaxed eleven defect structures with PBEsol, and then, with r²SCAN, the best at each charge that the defect held. A relaxation stops, often at its first step in the second functional, once it is predicted to gain under 4 meV more in the first or 8 meV in the second, and that gain is counted. One that runs out of steps may have up to 50 meV left. The size correction (after Kumagai and Oba) uses a static permittivity of 13.2 to 17.2 by axis. Of three sites it is on the one that is lowest at a charge of +1, by 0.11 and 0.23 eV in PBEsol. Its other charges were started only there, and on another site its levels may differ.", "VASP then ran HSE06 on four of the defect's structures and on the perfect cell, with the atoms held. Those are the states that were stable in r²SCAN or might become so, and the hybrid hasn't tested any other charge. The valence-band top is the perfect cell's highest level, moved by r²SCAN's step from its k-point to the true top, and the gap of 1.5 eV is HSE06's by our DFT code.", "As the Fermi level rises through the gap, the defect's charge goes from +1 to −1. (+1/−1) lies 0.74 eV above the valence-band top and 0.71 eV below the conduction-band bottom. It takes more than one electron at once, but there the charge 0 lies 0.03 eV higher, so near that a negative U isn't shown.", "Counting from the valence-band top, the study from r²SCAN's energies, in the same gap, has (+1/0) at 0.71 eV; (0/−1) unsettled at 0.83 eV. That study's energy at a charge of 0 isn't plain r²SCAN's, whose self-interaction tends to spread a carrier. The trapped electron's energy is taken from its orbital, as calculated in the same structure without that carrier. Not all of that study's levels are settled.", "At a charge of +1, it has 2 P at 2.36 to 2.44 Å, where P had 2 P at 2.21 to 2.24 Å. At a charge of −1, it has 1 P at 2.33 Å, where P had 2 P at 2.21 to 2.24 Å (of which 1 P is now 3.27 Å away), and lies 0.3 Å off the site, and one P atom has moved 0.9 Å away from the defect's site.", "With self-interaction taken out, the study in r²SCAN traps an electron 0.74 eV from the conduction-band bottom, at a charge of 0. Methods can differ by half an eV or more on such a carrier, even on one structure.", "Not every starting structure settled in the search for a distortion that traps an electron at a charge of +1, so a lower state at a charge of 0 may have been missed.", "The remaining notes are on the crystal's structure and ground state.", "At its size, the gap in r²SCAN is typically 20 to 40% too narrow, by our tests, and can be under half the real one."]}, "run_times": {"this_property": ["Our DFT code, r²SCAN single point (18 atoms, 20 k-points): 11 s on 4 vCPUs (AMD EPYC).", "Our DFT code, HSE06 single point with band energies (18 atoms, 40 k-points, bands at 5 k-points): 1.8 min on 32 vCPUs (AMD EPYC).", "Our DFT code, r²SCAN single point with band energies (18 atoms, 48 k-points, bands at 4 k-points): 16 s on 4 vCPUs (AMD EPYC).", "Our DFT code, r²SCAN DFPT Γ-point phonons, permittivity and Born charges with their ground state (18 atoms, 60 k-points, further k-points of its own for the field's response): 1.9 min on 16 vCPUs (AMD EPYC).", "pydefect, finite-size charge corrections, 17 runs: 2 to 4 s each on 4 vCPUs, summing to 44 s.", "Its runs, timed or not, include those on the perfect crystal, and the semilocal search for the defect's structures."]}}